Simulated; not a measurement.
{"formula": "Sc6Co5Rh", "space_group": "Cmmm", "property": "relaxed structure and formation energy", "method": {"name": "r²SCAN", "program": "dft", "known_error": "On magnetic metals in our tests, it missed measured formation enthalpies by 0.08 eV per atom and volumes by 2% on average. Its competing phases and elements may have used any of our builds. Put on one zero, their energies agreed within 0.13 meV per atom in nine of ten, but about one magnetic run in fifty ended in another state."}, "notes": ["A learned potential took the relaxation's first steps, and DFT finished it. No distortion of lower symmetry was looked for, except any that an order of spins or orbitals brings, so the crystal may be unstable against one.", "The hull is built from a list of measured and predicted phases of these elements, in the same method. Most of those were relaxed by a learned potential and then loosely by DFT, which in a few left the potential's cell as it was.", "In our tests the cohesive energies of 22 transition metals missed by 0.4 eV per atom on average, and a compound carries its elements' errors in proportion.", "The states at the Fermi level are averaged over about 0.1 eV.", "A label such as Sc1 counts that element's sites, in the structure's order.", "The formation energy is relative to hcp Sc (ferromagnetic in r²SCAN, unlike the real metal; the moments lower that metal by about 40 meV per Sc atom), ferromagnetic fcc Co (lower in r²SCAN than its usual form) and fcc Rh.", "Our list of phases has no other structure of this formula, so none was compared.", "r²SCAN puts the magnetic metals Cr, Fe and Co too low in energy beside many of their compounds, so one that has been made can seem unstable, most of all where that element is among its competing phases. In our tests, the formation energies of CoSb, Co₂P, Zr₂Co, HfCo₂, FeGe, FeSi and Cr₃Si lay about 0.1 to 0.2 eV per atom above measured ones, but those of Pt's alloys with Cr or Fe (CrPt₃, FePt, FePt₃ and Fe₃Pt) lay about as far below.", "r²SCAN can give a metal moments that are too large, or that the real one lacks, and can choose the wrong order."], "caution": "Some of these results are doubtful; see the notes after them.", "structure": {"cell": {"a": 4.483, "b": 13.445, "c": 6.249}, "sites": [["Sc", "4k", 0, 0, 0.2466], ["Sc", "8n", 0, 0.3322, 0.2485], ["Co", "2b", 0.5, 0, 0], ["Co", "4i", 0, 0.1661, 0], ["Co", "4j", 0, 0.1666, 0.5], ["Rh", "2c", 0.5, 0, 0.5]], "relaxed_in": "r²SCAN", "before_relaxation": {"source": "a calculated one from the Alexandria database", "space_group": "Cmmm", "cell": {"a": 4.445, "b": 13.33, "c": 6.267}, "sites": [["Sc", "4k", 0, 0, 0.2452], ["Sc", "8n", 0, 0.3311, 0.248], ["Co", "2b", 0.5, 0, 0], ["Co", "4i", 0, 0.1661, 0], ["Co", "4j", 0, 0.1671, 0.5], ["Rh", "2c", 0.5, 0, 0.5]]}}, "values": {"formation_energy_eV_per_atom": -0.423, "energy_above_hull_meV_per_atom": 4, "cohesive_energy_eV_per_atom": 4.86, "band_gap_eV": 0.0, "states_at_fermi_level_per_eV_per_atom": 0.27, "unenhanced_sommerfeld_coefficient_mJ_per_K2_per_mol_of_atoms": 0.63, "density_g_per_cm3": 5.88, "volume_Å3_per_atom": 15.69, "magnetic_order": "ferrimagnetic", "kind_of_order_is_decided_in_this_method": false, "net_moment_μB_per_formula_unit": 0.31, "dimensions_of_bonding": 3, "is_polar": false, "nearest_neighbours_Å": {"Sc–Co": 2.71, "Sc–Rh": 2.74}, "neighbours": {"Sc1": "6 Co (2 at 2.71, 2 at 2.72 and 2 at 2.74 Å), 2 Rh at 2.74 Å and 6 Sc (1 at 3.08, 1 at 3.17 and 4 at 3.18 Å)", "Sc2": "7 Co (1 at 2.72, 3 at 2.73 and 3 at 2.74 Å), 1 Rh at 2.75 Å and 6 Sc at 3.11 to 3.18 Å", "Co1": "8 Sc (4 at 2.72 and 4 at 2.74 Å), 2 Rh at 3.12 Å and 4 Co at 3.16 Å", "Co2": "8 Sc (2 at 2.71, 2 at 2.72 and 4 at 2.73 Å) and 6 Co (2 at 3.12, 2 at 3.16 and 2 at 3.18 Å)", "Co3": "8 Sc (2 at 2.73 and 6 at 2.74 Å), 4 Co (2 at 3.12 and 2 at 3.17 Å) and 2 Rh at 3.17 Å", "Rh": "8 Sc (4 at 2.74 and 4 at 2.75 Å) and 6 Co (2 at 3.12 and 4 at 3.17 Å)"}, "lowest_mixture_of_other_formulas": [{"formula": "ScCo", "space_group": "Pm-3m", "share_of_atoms": 0.667, "formation_energy_eV_per_atom": -0.295, "structure_is_from": "the Materials Project"}, {"formula": "Sc2CoRh", "space_group": "P4/mmm", "share_of_atoms": 0.333, "formation_energy_eV_per_atom": -0.689, "structure_is_from": "Alexandria"}], "energy_above_that_mixture_meV_per_atom": 4}, "notes_on_the_results": {"notes": ["The relaxed crystal is itself among the listed phases, one from Alexandria.", "The magnetic order is undecided, since the lowest states are too close to rank with confidence."]}, "run_times": {"relaxation_and_ground_state": ["The learned potential PET-OMat, first guess at the structure, which DFT may not use (12 atoms): 9 s on 4 vCPUs (AMD EPYC).", "r²SCAN single point (12 atoms, 48 k-points, spin-polarised): 41 s on 4 vCPUs (AMD EPYC).", "r²SCAN single point (12 atoms, 270 k-points, spin-polarised, light settings): 32 s on 16 vCPUs (AMD EPYC).", "r²SCAN relaxation, 5 runs (spin-polarised): from 19 s (12 atoms, 192 k-points, 5 steps) to 88 s (24 atoms, 288 k-points, 4 steps) on 16 vCPUs (AMD EPYC), summing to 4.0 min.", "r²SCAN single point (12 atoms, 270 k-points, light settings): 17 s on 4 vCPUs (AMD EPYC).", "r²SCAN single point, 37 runs (spin-polarised): from 10 s (12 atoms, 300 k-points, light settings) to 3.0 min (24 atoms, 150 k-points, light settings) on 16 vCPUs (AMD EPYC), summing to 25 min.", "r²SCAN single point with band energies (12 atoms, 576 k-points, bands at 214 k-points, spin-polarised): 37 s on 16 vCPUs (AMD EPYC).", "Together these used 8.2 vCPU-hours."]}}